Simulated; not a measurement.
{"formula": "Sc9InAl2", "space_group": "P4/mmm", "property": "orbital make-up of the electronic states", "method": {"name": "r²SCAN, with Löwdin's projections of the states", "program": "our DFT code", "known_error": "In our tests on 61 crystals, our DFT code and VASP agreed within 0.05 eV on a centre and 1 point on a share nine times in ten, but another choice of orbitals often changes a share by 10 to 60% of itself, and typically moves a centre by 0.1 eV, or by 0.3 for an early metal's d and 0.7 for a metal's p."}, "notes": ["Our DFT code projects the states on free atoms' orbitals, made orthogonal by Löwdin's method, and our own script averages over energy, so counts and shares are approximate.", "A shell's centre is the mean energy of the middle 80% of its filled states, over all its element's atoms, and its marks are the means around their 10% and 90% points. Its count includes its share of the bonds, so a formally empty shell has one too.", "Energies are from the Fermi level, and states are counted down to −17 eV. A shell may have gaps between its marks, so its centre is a mean and needn't be a level. Weight in a distant band can pull a mark far out, and the centre too.", "Densities of states are of both spins, and are converged to about 5%, except beside narrow peaks and in dips. Those at the Fermi level are averaged over about 0.1 eV, so beside a steep edge they take in its tail.", "The rest of the states lies in shells that aren't named, such as most elements' outer s, or in no orbital, as between the atoms. Most metals' empty p shells aren't projected on, so their neighbours' counts and shares take in part of that weight.", "The d shell of Sc is wide enough to take in part of the neighbours' states, so its weight in the filled states and at the Fermi level can be too high.", "These states are calculated without spin–orbit coupling, which would split In 5p.", "The remaining notes are on the crystal's structure and ground state.", "r²SCAN can give a metal moments that are too large, or that the real one lacks, and can choose the wrong order."], "values": {"filled_shells": {"Sc 3d": {"electrons_per_atom": 1.9, "centre_eV": -1.08, "lower_mark_eV": -3.1, "upper_mark_eV": -0.2}, "In 5s": {"electrons_per_atom": 1.2, "centre_eV": -5.92, "lower_mark_eV": -6.9, "upper_mark_eV": -3.6}, "In 5p": {"electrons_per_atom": 2.9, "centre_eV": -1.94, "lower_mark_eV": -3.6, "upper_mark_eV": -0.8}, "Al 3p": {"electrons_per_atom": 2.8, "centre_eV": -1.84, "lower_mark_eV": -3.5, "upper_mark_eV": -0.8}}, "states_at_the_fermi_level_per_eV_per_atom": 0.69, "mean_states_per_eV_per_atom_in_ranges_from_the_fermi_level": {"−1.5 to 0 eV": 1.0, "−0.3 to 0 eV": 0.97, "0 to 0.3 eV": 0.78, "0 to 1.5 eV": 1.12}, "shares_at_the_fermi_level_percent": {"Sc 3d": 83, "Al 3p": 4, "In 5p": 2, "the rest": 11}, "states_at_the_fermi_level_per_eV_per_atom_of_its_element": {"Sc 3d": 0.76, "In 5s": 0.003, "In 5p": 0.15, "Al 3p": 0.17}}, "structure": {"cell": {"a": 4.47, "c": 13.406}, "sites": [["Sc", "1a", 0, 0, 0], ["Sc", "2e", 0, 0.5, 0.5], ["Sc", "2g", 0, 0, 0.3347], ["Sc", "4i", 0, 0.5, 0.1711], ["In", "1c", 0.5, 0.5, 0], ["Al", "2h", 0.5, 0.5, 0.3349]], "relaxed_in": "r²SCAN", "starting_structure": "a calculated one from the Alexandria database"}, "ground_state": {"method": "r²SCAN", "program": "our DFT code", "energy_above_hull_meV_per_atom": 30, "magnetic_order": "ferromagnetic"}, "notes_on_the_results": {"notes": ["Within 1.5 eV of the Fermi level the density of states, per eV and atom and averaged over about 0.1 eV, is highest (1.81) at +0.95 eV. It stays above half of that from +0.33 to +1.48 eV. Within 1.5 eV of the Fermi level it is lowest (0.59) at the lower end of that range."]}, "run_times": {"this_property": ["Our DFT code, r²SCAN single point with density of states (12 atoms, 192 k-points, 1,125-point k-mesh for the density of states, spin-polarised): 36 s on 16 vCPUs (AMD EPYC)."]}}